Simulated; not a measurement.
{"formula": "Na3FeSe3", "space_group": "P2_1/c", "property": "band gap", "method": {"name": "HSE06, without phonons or spin–orbit coupling", "program": "dft", "known_error": "In our tests on 44 magnetic insulators of 3d metals, HSE06 missed the measured gap, mostly an edge of absorption, by 0.7 eV on average, and was usually too wide."}, "notes": ["HSE06 can open a false gap in a magnetic chalcogenide, pnictide or intermetallic compound of V, Cr, Fe, Co or Ni that is really a metal, or make a real gap far too wide: in one of our tests three times the measured one.", "Coordinates of k are in the reciprocal axes of the conventional cell.", "The remaining notes are on the crystal's structure and ground state.", "r²SCAN can choose the wrong magnetic order, or give one to a crystal that really has none."], "values": {"band_gap_eV": 2.36, "gap_type": "direct", "valence_top_at": "zone-boundary point k = (0.5, 0, 0)", "conduction_bottom_at": "zone-boundary point k = (0.5, 0, 0)", "least_direct_gap_eV": 2.36}, "structure": {"cell": {"a": 7.423, "b": 7.15, "c": 14.949, "beta": 119.47}, "sites": [["Na", "4e", 0.005, 0.0116, 0.2777], ["Na", "4e", 0.3803, 0.0114, 0.5952], ["Na", "4e", 0.4457, 0.5106, 0.6114], ["Fe", "4e", 0.0002, 0.6312, 0.4224], ["Se", "4e", 0.0099, 0.206, 0.9254], ["Se", "4e", 0.3009, 0.2299, 0.228], ["Se", "4e", 0.301, 0.7494, 0.4256]], "relaxed_in": "r²SCAN", "starting_structure": "a measured one from the Crystallography Open Database"}, "ground_state": {"method": "r²SCAN", "program": "dft", "energy_above_hull_meV_per_atom": 0, "band_gap_eV": 1.38, "magnetic_order": "antiferromagnetic"}, "notes_on_the_results": {"notes": ["The valence bands are as high at the zone-boundary point k = (0, 0, 0.5), to within 0.01 eV."]}, "run_times": {"this_property": ["HSE06 single point with band energies (28 atoms, 12 k-points, bands at 9 k-points, spin-polarised): 2.4 min on 32 vCPUs (AMD EPYC)."]}}